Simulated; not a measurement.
{"formula": "Fe5Co3", "space_group": "Cmmm", "property": "relaxed structure and formation energy", "method": {"name": "r²SCAN", "program": "dft", "known_error": "On magnetic metals in our tests, it missed measured formation enthalpies by 0.08 eV per atom and volumes by 2% on average. Its competing phases and elements may have used any of our builds. Put on one zero, their energies agreed within 0.13 meV per atom in nine of ten, but about one magnetic run in fifty ended in another state."}, "notes": ["A learned potential took the relaxation's first steps, and DFT finished it. No distortion of lower symmetry was looked for, except any that an order of spins or orbitals brings, so the crystal may be unstable against one.", "The hull is built from a list of measured and predicted phases of these elements, in the same method. Most of those were relaxed by a learned potential and then loosely by DFT, which in a few left the potential's cell as it was.", "In our tests the cohesive energies of 22 transition metals missed by 0.4 eV per atom on average, and a compound carries its elements' errors in proportion.", "The states at the Fermi level are averaged over about 0.1 eV.", "A label such as Fe1 counts that element's sites, in the structure's order.", "The formation energy is relative to ferromagnetic bcc Fe and ferromagnetic fcc Co (lower in r²SCAN than its usual form).", "r²SCAN puts the magnetic metals Cr, Fe and Co too low in energy beside many of their compounds, so one that has been made can seem unstable, most of all where that element is among its competing phases. In our tests, the formation energies of CoSb, Co₂P, Zr₂Co, HfCo₂, FeGe, FeSi and Cr₃Si lay about 0.1 to 0.2 eV per atom above measured ones, but those of Pt's alloys with Cr or Fe (CrPt₃, FePt, FePt₃ and Fe₃Pt) lay about as far below.", "r²SCAN can give a metal moments that are too large, or that the real one lacks, and can choose the wrong order."], "caution": "Some of these results are doubtful; see the notes after them.", "values": {"formation_energy_eV_per_atom": -0.181, "energy_above_hull_meV_per_atom": 0, "cohesive_energy_eV_per_atom": 4.87, "band_gap_eV": 0.0, "states_at_fermi_level_per_eV_per_atom": 0.27, "unenhanced_sommerfeld_coefficient_mJ_per_K2_per_mol_of_atoms": 0.63, "density_g_per_cm3": 8.3, "volume_Å3_per_atom": 11.4, "magnetic_order": "ferromagnetic", "kind_of_order_is_decided_in_this_method": true, "net_moment_μB_per_formula_unit": 19.11, "dimensions_of_bonding": 3, "is_polar": false, "nearest_neighbours_Å": {"Fe–Co": 2.45, "Fe–Fe": 2.46}, "neighbours": {"Fe1": "8 Fe at 2.46 Å and 6 Co at 2.84 Å", "Fe2": "6 Co at 2.46 Å and 8 Fe (2 at 2.46 and 6 at 2.84 Å)", "Fe3": "6 Co (4 at 2.45 and 2 at 2.46 Å) and 8 Fe (2 at 2.46 and 6 at 2.83 to 2.85 Å)", "Co1": "10 Fe (4 at 2.45, 4 at 2.46 and 2 at 2.84 Å) and 4 Co at 2.84 Å", "Co2": "10 Fe (2 at 2.45, 6 at 2.46 and 2 at 2.84 Å) and 4 Co at 2.84 Å"}, "lowest_mixture_of_other_formulas": [{"formula": "Fe9Co7", "space_group": "Pm-3m", "share_of_atoms": 0.588, "formation_energy_eV_per_atom": -0.205, "structure_is_from": "the Materials Project"}, {"formula": "Fe5Co2", "space_group": "R-3m", "share_of_atoms": 0.412, "formation_energy_eV_per_atom": -0.146, "structure_is_from": "Alexandria"}], "energy_above_that_mixture_meV_per_atom": 0}, "structure": {"cell": {"a": 5.671, "b": 8.023, "c": 4.01}, "sites": [["Fe", "2a", 0, 0, 0], ["Fe", "4e", 0.25, 0.25, 0], ["Fe", "4h", 0.2509, 0, 0.5], ["Co", "2b", 0.5, 0, 0], ["Co", "4j", 0, 0.2501, 0.5]], "relaxed_in": "r²SCAN", "before_relaxation": {"source": "a calculated one from the Alexandria database", "space_group": "Cmmm", "cell": {"a": 5.702, "b": 8.062, "c": 4.019}, "sites": [["Fe", "2a", 0, 0, 0], ["Fe", "4e", 0.25, 0.25, 0], ["Fe", "4h", 0.2501, 0, 0.5], ["Co", "2b", 0.5, 0, 0], ["Co", "4j", 0, 0.2506, 0.5]]}}, "notes_on_the_results": {"notes": ["Another structure of this formula, one from the Materials Project in space group Im-3m, lies 1 meV per atom below the crystal, which counts as a tie, and has nearly the same volume."]}, "run_times": {"relaxation_and_ground_state": ["The learned potential PET-OMat, first guess at the structure, which DFT may not use (8 atoms): 10 s on 4 vCPUs (AMD EPYC).", "r²SCAN single point, 18 runs (8 atoms): from 9 s (360 k-points, light settings) to 20 s (360 k-points, spin-polarised, light settings) on 4 vCPUs (AMD EPYC), summing to 4.9 min.", "r²SCAN single point, 26 runs (spin-polarised): from 9 s (8 atoms, 864 k-points) to 44 s (16 atoms, 180 k-points, light settings) on 16 vCPUs, summing to 8.0 min.", "r²SCAN relaxation, 7 runs (spin-polarised): from 9 s (8 atoms, 448 k-points, 2 steps) to 26 s (8 atoms, 448 k-points, 10 steps) on 16 vCPUs (AMD EPYC), summing to 2.2 min.", "r²SCAN single point with band energies (8 atoms, 864 k-points, bands at 347 k-points, spin-polarised): 25 s on 16 vCPUs (AMD EPYC).", "Together these used 3.2 vCPU-hours."]}}